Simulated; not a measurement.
{"formula": "Cs3(B12H12)I", "space_group": "R-3m", "property": "lattice thermal conductivity", "of": {"temperature_K": 300}, "method": {"name": "the phonons' Boltzmann equation with three-phonon, four-phonon and isotope scattering, and wave-like tunnelling between branches, on forces from r²SCAN", "program": "The DFT code, and phono3py 4.13, with our own scripts for the force constants, the four-phonon rates and the isotopes' scattering", "known_error": "In our test of r²SCAN near 300 K on 7 crystals with such strongly damped phonons, it was typically a factor of 1.4 from the measured value, and mostly too low. None of those was a metal or a magnet, or held hydrogen. Our first tests had four-phonon rates from the quartic constants alone. With this record's method, on r²SCAN's or r²SCAN+rVV10's forces from the DFT code, 68 crystals' conductivities near 300 K lay a median of 12% above their measured values, and missed them by a factor of 1.3 on average. Most of those have no molecular ion."}, "notes": ["The crystal is taken as perfectly ordered, and any mixing of its elements on one kind of site, as in a solid solution, would usually lower the conductivity, and greatly if their masses differ widely.", "The conductivity is a mean over directions, for the perfect lattice as it is at 0 K, whether or not that survives to this temperature.", "The force constants were fitted to the forces in 50 randomly displaced supercells, with Born charges found by perturbation theory with r²SCAN.", "The strongest bonds set the cubic forces' share, which says little of a loosely held atom.", "The carriers' medians are weighted by the heat that each mode carries, and that of the free path needn't be the product of the other two. These medians follow whichever modes still carry the heat, so more scattering can raise them.", "Branches are counted from the lowest at each wavevector.", "The phonons' mesh has 225 wavevectors, and a listed mode's share of the heat is that of all its equivalent wavevectors together. The modes nearest Γ also stand for the longer waves that the mesh misses, so their shares, and those of the lowest frequencies, depend on the mesh. The four-phonon rates are sampled at random, so the lifetime and share of a mode that is scattered mostly that way can be far off.", "Tunnelling between branches is in the conductivity, and is left out of the shares of the heat and of the medians.", "Hydrogen's zero-point motion is large, and its effect on the force constants is left out. In our test, r²SCAN gave LiH 1.5 times its measured conductivity, and NaH 3 times a pressed pellet's.", "Wavevectors q are in the reciprocal axes of the conventional cell.", "The values leave out spin–orbit coupling.", "The remaining notes are on the crystal's structure and ground state.", "The gap in r²SCAN is typically 20 to 30% too narrow, by our tests.", "With spin–orbit coupling a gap in r²SCAN is usually too narrow, so it needn't be nearer the real one than the gap without."], "caution": "Some of these results are doubtful; see the notes after them.", "structure": {"cell": {"a": 10.75, "c": 11.952}, "sites": [["Cs", "9d", 0.5, 0, 0.5], ["B", "18h", 0.0551, 0.9449, 0.3875], ["B", "18h", 0.0892, 0.9108, 0.5266], ["H", "18h", 0.0944, 0.9056, 0.3082], ["H", "18h", 0.1525, 0.8475, 0.5461], ["I", "3a", 0, 0, 0]], "relaxed_in": "r²SCAN", "starting_structure": "a calculated one from the Materials Project"}, "values": {"conductivity_W_per_m_K": 0.36, "conductivity_by_axis_W_per_m_K": {"a": 0.36, "b": 0.36, "c": 0.37}, "isotopically_pure_conductivity_W_per_m_K": 0.36, "conductivity_in_100_nm_grains_W_per_m_K": 0.35, "conductivity_by_axis_within_one_100_nm_grain_W_per_m_K": {"a": 0.35, "b": 0.35, "c": 0.36}, "frequency_below_which_heat_is_carried_in_100_nm_grains_cm-1": {"50%": 40, "90%": 78}, "percent_of_heat_by_the_lowest_three_branches_in_100_nm_grains": 34, "lattice_thermal_diffusivity_mm2_per_s": 0.29, "isochoric_heat_capacity_MJ_per_m3_K": 1.25, "heat_carriers": {"median_free_path_nm": 3.4, "median_speed_km_per_s": 1.4, "median_lifetime_ps": 2.2, "percent_of_heat_capacity_that_carries_half_the_heat": 2.5}, "frequency_below_which_heat_is_carried_cm-1": {"50%": 39, "90%": 78}, "percent_of_heat_by_frequency_cm-1": {"0 to 20": 22, "20 to 30": 14, "30 to 40": 15, "40 to 50": 18, "50 to 60": 14, "60 to 70": 6, "70 to 80": 3, "80 to 90": 5, "over 90": 4}, "percent_of_heat_by_branch": {"1": 10, "2": 15, "3": 10, "4": 6, "5": 1, "6": 9, "7 to 84": 47}, "modes_that_carry_the_most_heat": [{"branch": 3, "at": "q = (1/5, 0, 0)", "equivalent_wavevectors": 6, "frequency_cm-1": 20, "speed_km_per_s": 2.5, "lifetime_ps": 5.5, "percent_of_heat": 6.9}, {"branch": 2, "at": "q = (1/5, 0, 0)", "equivalent_wavevectors": 6, "frequency_cm-1": 13, "speed_km_per_s": 1.9, "lifetime_ps": 6.0, "percent_of_heat": 4.0}, {"branch": 1, "at": "q = (1/5, 0, 0)", "equivalent_wavevectors": 6, "frequency_cm-1": 11, "speed_km_per_s": 1.5, "lifetime_ps": 5.6, "percent_of_heat": 2.5}, {"branch": 6, "at": "q = (1/5, 2/5, 1/3)", "equivalent_wavevectors": 12, "frequency_cm-1": 40, "speed_km_per_s": 1.7, "lifetime_ps": 3.0, "percent_of_heat": 2.4}, {"branch": 7, "at": "q = (2/5, 1/5, 1/3)", "equivalent_wavevectors": 12, "frequency_cm-1": 39, "speed_km_per_s": 1.6, "lifetime_ps": 3.0, "percent_of_heat": 2.2}, {"branch": 3, "at": "q = (0, 0, 1/3)", "equivalent_wavevectors": 2, "frequency_cm-1": 23, "speed_km_per_s": 2.3, "lifetime_ps": 4.1, "percent_of_heat": 2.1}, {"branch": 9, "at": "q = (2/5, 1/5, 0)", "equivalent_wavevectors": 12, "frequency_cm-1": 58, "speed_km_per_s": 2.0, "lifetime_ps": 1.7, "percent_of_heat": 2.0}, {"branch": 2, "at": "q = (1/5, 0, 1/3)", "equivalent_wavevectors": 6, "frequency_cm-1": 17, "speed_km_per_s": 1.3, "lifetime_ps": 4.8, "percent_of_heat": 1.9}], "heat_capacity_weighted_anharmonic_linewidth_percent_of_frequency": 7.3, "that_linewidth_without_four_phonon_scattering_percent": 4.5, "cubic_forces_at_classical_thermal_displacements_percent_of_harmonic": 16, "four_phonon_percent_of_heat_carrying_phonons_scattering": 24, "tunnelling_percent_of_conductivity": 39}, "ground_state": {"method": "r²SCAN", "program": "dft", "energy_above_hull_meV_per_atom": 0, "magnetic_order": "none"}, "notes_on_the_results": {"notes": ["The isotopes' scattering is by Tamura's formula, with each atom's density of modes from our own sum over 11,904 wavevectors, in place of phono3py's widths.", "The four-phonon rates are our own sum of the golden rule. Beside the quartic constants, their amplitude has the cubic ones in second order, which cancel much of the quartic term where stiff bonds swing. Here four-phonon scattering still gives much of the mean linewidth. Small errors in the fitted constants can spoil that cancellation, so the linewidth may be too high, and the conductivity too low.", "Resonances, which the three-phonon rates already count, are subtracted from the four-phonon ones, and a rate that then falls below zero is set to zero.", "The tunnelling is calculated without the isotopes' widths, since Tamura's formula overstates those in this crystal's very narrow bands.", "The conductivity along c may not be converged, since the mesh of phonons has no more wavevectors along c than the coarser one that checks it.", "The conductivity would be 28% higher without four-phonon scattering, and unchanged in the relaxation-time approximation.", "Our own correction for the longest sound waves, which phono3py's mesh samples poorly, gives 6% of the conductivity.", "The grains' walls are taken to scatter every phonon. The conductivity in grains includes 0.14 W/(m K) of tunnelling, which was calculated again with the walls' scattering added to the modes' widths. The values by axis within one grain include tunnelling.", "Tunnelling isn't calculated again for the mean values without four-phonon scattering and with one isotope of each element, but is held at 0.14 W/(m K).", "By the fitted force constants, the lowest optical mode at Γ is 30 cm⁻¹, moving the atoms mostly perpendicular to c, with 100% of its kinetic energy on Cs; and the lowest mode of the waves that double the cell, at q = (0, 1/2, 1), is 19 cm⁻¹, moving the atoms mostly perpendicular to c, with 97% of its kinetic energy on Cs. Under 40 cm⁻¹ the fit can be off by tens of cm⁻¹, and can hide a weak instability. A mode can be low because its atoms are heavy, so these shares needn't show which atom is held most loosely.", "At 300 K its phonons are strongly damped. Heat then also shifts their frequencies, which is left out, and can change the value by a third or more.", "A separate calculation of its harmonic spectrum, by frozen waves, found no imaginary mode at its own wavevectors."]}, "run_times": {"this_property": ["Drawing of randomly displaced supercells: 2 s on 4 vCPUs (AMD EPYC).", "r²SCAN single point, 54 runs: from 5 s (84 atoms, 4 k-points) to 23 s (140 atoms, 2×2×2 k-mesh) on 16 vCPUs, summing to 8.7 min.", "r²SCAN DFPT permittivity and Born charges with their ground state (28 atoms, 3×3×3 k-mesh, further k-points of its own for the field's response): 21 s on 16 vCPUs (AMD EPYC).", "phono3py and our own script, phonon Boltzmann transport with three-phonon scattering and randomly sampled four-phonon processes, after a fit of force constants to given forces (28 atoms, 225 three-phonon q-points): 26 min on 16 vCPUs (AMD EPYC).", "Together these used 9.2 vCPU-hours."]}}